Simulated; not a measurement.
{"material": "amorphous Ti₀.₇Si₀.₃O₂ on InAlAs₂", "family": "amorphous insulators on silicon, germanium and other cubic channels", "design": {"channel": "InAlAs2", "host": "Ti", "guest": "Si", "share": 0.3, "nitrogen": 0}, "what": "one cell of amorphous Ti₀.₇Si₀.₃O₂", "formula": "Ti25O72Si11", "method": "Quenched from the melt with the learned potential PET-MAD, which also gave the vibrations, and relaxed with its cell in r²SCAN (our DFT code). The gap with vibrations is from one snapshot, so its difference from the gap at rest is noisy. A gap is at Γ. It passes over one filled level for every 20 anions, and up to as many empty ones that are spread over fewer than ten atoms. The number of empty levels that are passed over is 3 in r²SCAN, 2 in HSE06, and in dielectric-dependent PBE0 2 at rest and 2 in the snapshot. So those four gaps may not all end on the same level. With 2 empty levels passed over in each, and the same filled ones, the gaps would be 3.63, 4.87, 6.01 and 5.73 eV. Our DFT code is version 0.2.0, and VASP is version 6.6.1, in our patched build r10. PET-MAD gives forces in two ways, as the gradient of its energy and by a quicker direct prediction, which needn't agree with it. This cell was quenched with the gradient, and the glasses in the method's own check against measurements with the direct forces. The optical permittivity is from r²SCAN in VASP.", "check_against_measurements": {"summary": "This method failed its check, against internal photoemission from one group on 12 channels and photoemission from seven groups on silicon. Between channels, a change in the insulator's conduction edge over the channel's valence edge was 0.68 eV off (root mean square), where 0.5 was allowed and predicting no change gives 0.70. A change of insulator was 0.69 eV off for electrons, against 0.64, and 0.87 for holes, against 0.92. Without silica, both were about twice as far off as predicting no change. Against internal photoemission, the conduction edges of insulators other than silica lay 0.5 eV too low on silicon, on average, and 0.5 eV too high on germanium. Barriers for holes were 0.7 eV too high on average, and Al₂O₃'s and HfO₂'s on silicon 0.9 to 2.3 eV too high. Nine of the alloy channels weren't compared, SiGe among them. The channel's gap, which the barrier for electrons subtracts, is unchecked, as are the density, the permittivity and the bonds.", "properties": {}}, "caveats": ["By our own rule, a cell is partly crystallised if its cations' strongest Bragg peak is over half a perfect crystal's. Glassy ones have 0.15 to 0.4 of it, and some lie between.", "The hybrid's gaps of these glasses can miss those of real films by about 2 eV either way. Silica's is 9.9 eV against a measured 8.9 (Afanas'ev and Stesmans, 2000)."], "quench_ps": 14.4, "partly_crystallised": false, "density_g_cm3": 2.746, "optical_permittivity_zz": 3.483, "gap_ev": {"r2scan": 3.702, "hse06": 4.869, "dielectric_dependent_pbe0": 6.011, "dielectric_dependent_pbe0_with_vibrations": 5.731}, "cations": {"Si": {"anions_around": 4.0, "median_bond_angstrom": 1.618}, "Ti": {"anions_around": 4.92, "median_bond_angstrom": 1.855}}, "largest_force_left_ev_angstrom": 0.046, "structure_from_learned_potential": {"lattice_angstrom": [[11.871, 0.0, 0.0], [0.0, 11.871, 0.0], [0.0, 0.0, 11.871]], "sites_fractional": [["Ti", 0.5789, 0.3123, 0.7689], ["Si", 0.9379, 0.7291, 0.2878], ["Ti", 0.4286, 0.2849, 0.0187], ["O", 0.6702, 0.9829, 0.9182], ["Si", 0.0595, 0.3568, 0.8019], ["O", 0.6863, 0.9445, 0.1644], ["Si", 0.5705, 0.6541, 0.0766], ["O", 0.9967, 0.9499, 0.5438], ["O", 0.7024, 0.4039, 0.7487], ["O", 0.5183, 0.5853, 0.9732], ["O", 0.6059, 0.5753, 0.1818], ["Ti", 0.6152, 0.3011, 0.4801], ["O", 0.2745, 0.5651, 0.2311], ["O", 0.5487, 0.55, 0.7595], ["O", 0.9168, 0.6205, 0.3706], ["O", 0.0371, 0.2082, 0.2091], ["O", 0.3435, 0.3868, 0.0964], ["O", 0.5156, 0.0407, 0.295], ["Si", 0.3647, 0.7972, 0.1684], ["Ti", 0.1652, 0.3919, 0.427], ["Si", 0.0514, 0.0677, 0.5012], ["Ti", 0.9163, 0.327, 0.5568], ["O", 0.2193, 0.3289, 0.2953], ["O", 0.7447, 0.618, 0.6533], ["Ti", 0.4632, 0.1024, 0.4194], ["O", 0.4419, 0.7356, 0.8125], ["O", 0.4733, 0.1744, 0.1108], ["Si", 0.6882, 0.5407, 0.7549], ["Ti", 0.3882, 0.287, 0.5781], ["O", 0.1018, 0.0725, 0.3755], ["O", 0.8306, 0.2226, 0.3211], ["O", 0.9433, 0.1543, 0.516], ["O", 0.3391, 0.5458, 0.8597], ["O", 0.5121, 0.9435, 0.7364], ["O", 0.33, 0.1247, 0.3374], ["Ti", 0.5965, 0.538, 0.3316], ["O", 0.8722, 0.3725, 0.1281], ["Ti", 0.8261, 0.6069, 0.4975], ["O", 0.7845, 0.9899, 0.3903], ["Ti", 0.7158, 0.8858, 0.0285], ["Ti", 0.8306, 0.6865, 0.9426], ["O", 0.6267, 0.1684, 0.7568], ["O", 0.014, 0.3477, 0.4219], ["O", 0.7595, 0.9456, 0.6913], ["O", 0.8527, 0.8379, 0.0019], ["Ti", 0.178, 0.1638, 0.2724], ["Ti", 0.2891, 0.0245, 0.6319], ["O", 0.6936, 0.6074, 0.4233], ["O", 0.3209, 0.2161, 0.9405], ["O", 0.2877, 0.0845, 0.7701], ["O", 0.5341, 0.3299, 0.9139], ["Ti", 0.1963, 0.5965, 0.8283], ["O", 0.2572, 0.876, 0.6484], ["O", 0.0005, 0.8205, 0.369], ["O", 0.5859, 0.8264, 0.3755], ["O", 0.16, 0.0879, 0.5824], ["O", 0.8121, 0.7802, 0.2633], ["O", 0.3107, 0.7259, 0.4974], ["O", 0.5077, 0.7736, 0.5942], ["O", 0.1989, 0.5375, 0.4344], ["O", 0.4786, 0.7445, 0.1164], ["Ti", 0.3152, 0.6206, 0.3703], ["O", 0.6298, 0.1459, 0.4563], ["O", 0.1503, 0.5265, 0.0395], ["Ti", 0.9467, 0.3134, 0.2524], ["Ti", 0.7101, 0.8886, 0.3041], ["Ti", 0.455, 0.8182, 0.4551], ["O", 0.3757, 0.9293, 0.1461], ["O", 0.0015, 0.3599, 0.9262], ["O", 0.2302, 0.6611, 0.6972], ["O", 0.5386, 0.3491, 0.6103], ["O", 0.2406, 0.1114, 0.1516], ["O", 0.1073, 0.4832, 0.7822], ["Si", 0.9919, 0.8217, 0.5038], ["Ti", 0.9791, 0.4487, 0.0507], ["Ti", 0.2215, 0.4442, 0.1639], ["O", 0.8736, 0.7625, 0.5509], ["O", 0.6784, 0.7273, 0.0285], ["O", 0.0948, 0.7511, 0.5557], ["O", 0.2513, 0.7502, 0.1086], ["O", 0.3639, 0.7668, 0.3043], ["O", 0.4623, 0.2706, 0.4351], ["O", 0.9762, 0.3245, 0.6968], ["O", 0.7699, 0.2765, 0.5363], ["O", 0.0579, 0.4271, 0.1922], ["O", 0.3935, 0.1354, 0.5781], ["Ti", 0.3935, 0.0722, 0.1935], ["Si", 0.223, 0.7536, 0.6002], ["Si", 0.5215, 0.8064, 0.7258], ["Ti", 0.6471, 0.0144, 0.7719], ["O", 0.8781, 0.4737, 0.5431], ["O", 0.7451, 0.5802, 0.8722], ["O", 0.247, 0.333, 0.54], ["O", 0.409, 0.9567, 0.4851], ["O", 0.8775, 0.7502, 0.8043], ["O", 0.1614, 0.2666, 0.7961], ["Ti", 0.1228, 0.6803, 0.0651], ["Si", 0.4613, 0.6042, 0.851], ["O", 0.4534, 0.5616, 0.3887], ["O", 0.6484, 0.7763, 0.7691], ["Si", 0.2858, 0.2153, 0.8107], ["O", 0.9307, 0.5934, 0.0103], ["Ti", 0.7958, 0.1371, 0.4358], ["Ti", 0.7849, 0.7876, 0.696], ["O", 0.3822, 0.2875, 0.7405], ["O", 0.6371, 0.3958, 0.3623], ["O", 0.0194, 0.7089, 0.1811], ["O", 0.1269, 0.7067, 0.9152]]}, "structure_after_r2scan": {"lattice_angstrom": [[11.344, 0.159, 0.241], [0.159, 11.94, 0.227], [0.241, 0.227, 11.878]], "sites_fractional": [["Ti", 0.5785, 0.3102, 0.7614], ["Si", 0.9354, 0.7372, 0.2832], ["Ti", 0.4361, 0.2898, 0.0212], ["O", 0.6626, 0.9803, 0.9029], ["Si", 0.0487, 0.356, 0.8119], ["O", 0.6939, 0.9576, 0.1483], ["Si", 0.5751, 0.6494, 0.0739], ["O", 0.9977, 0.9459, 0.5347], ["O", 0.7062, 0.4046, 0.7383], ["O", 0.5186, 0.5843, 0.9752], ["O", 0.6314, 0.5684, 0.1705], ["Ti", 0.6179, 0.3019, 0.4772], ["O", 0.2455, 0.5961, 0.2063], ["O", 0.544, 0.5509, 0.7594], ["O", 0.9119, 0.6243, 0.3618], ["O", 0.0465, 0.2104, 0.2069], ["O", 0.3547, 0.3961, 0.1023], ["O", 0.5457, 0.0359, 0.3073], ["Si", 0.3709, 0.8117, 0.17], ["Ti", 0.1633, 0.39, 0.4216], ["Si", 0.0625, 0.0644, 0.5128], ["Ti", 0.9126, 0.3257, 0.5661], ["O", 0.2266, 0.329, 0.2933], ["O", 0.7391, 0.6256, 0.6482], ["Ti", 0.4713, 0.0996, 0.4289], ["O", 0.4282, 0.733, 0.818], ["O", 0.4977, 0.1815, 0.1129], ["Si", 0.6889, 0.5397, 0.7506], ["Ti", 0.3845, 0.2838, 0.581], ["O", 0.1168, 0.0806, 0.3861], ["O", 0.833, 0.2124, 0.336], ["O", 0.9495, 0.1516, 0.5343], ["O", 0.3342, 0.5356, 0.8723], ["O", 0.4835, 0.9434, 0.7257], ["O", 0.3485, 0.1289, 0.3355], ["Ti", 0.5994, 0.5342, 0.32], ["O", 0.861, 0.3707, 0.1447], ["Ti", 0.8178, 0.6073, 0.4922], ["O", 0.7824, 0.9887, 0.3916], ["Ti", 0.7177, 0.8898, 0.0179], ["Ti", 0.8305, 0.6875, 0.9315], ["O", 0.6207, 0.164, 0.7469], ["O", 0.0096, 0.3424, 0.4234], ["O", 0.7513, 0.9511, 0.668], ["O", 0.8589, 0.8362, 0.984], ["Ti", 0.1898, 0.1657, 0.2713], ["Ti", 0.3054, 0.0113, 0.6534], ["O", 0.6781, 0.6031, 0.4233], ["O", 0.3239, 0.2207, 0.9507], ["O", 0.2903, 0.0819, 0.7862], ["O", 0.5402, 0.3327, 0.9084], ["Ti", 0.1859, 0.5891, 0.8422], ["O", 0.2636, 0.862, 0.6538], ["O", 0.013, 0.8158, 0.3604], ["O", 0.5805, 0.82, 0.3669], ["O", 0.1691, 0.0715, 0.5976], ["O", 0.8088, 0.7984, 0.2622], ["O", 0.3126, 0.7112, 0.4982], ["O", 0.5063, 0.7689, 0.5959], ["O", 0.1875, 0.5381, 0.4184], ["O", 0.4739, 0.7248, 0.1318], ["Ti", 0.3014, 0.63, 0.3568], ["O", 0.6318, 0.1426, 0.4741], ["O", 0.1465, 0.518, 0.0322], ["Ti", 0.9443, 0.309, 0.2605], ["Ti", 0.6968, 0.9096, 0.2966], ["Ti", 0.4501, 0.8153, 0.4575], ["O", 0.4236, 0.9332, 0.1437], ["O", 0.9878, 0.353, 0.9386], ["O", 0.2265, 0.6504, 0.7054], ["O", 0.5346, 0.3563, 0.6034], ["O", 0.2628, 0.1036, 0.1561], ["O", 0.0895, 0.4845, 0.7936], ["Si", 0.9937, 0.82, 0.4951], ["Ti", 0.9706, 0.4474, 0.0572], ["Ti", 0.2175, 0.4545, 0.1593], ["O", 0.8662, 0.7646, 0.5362], ["O", 0.676, 0.7328, 0.0171], ["O", 0.0931, 0.7467, 0.5583], ["O", 0.2516, 0.794, 0.1039], ["O", 0.347, 0.7826, 0.3059], ["O", 0.4614, 0.2698, 0.4369], ["O", 0.9673, 0.3251, 0.7076], ["O", 0.7664, 0.2729, 0.547], ["O", 0.0524, 0.4302, 0.1999], ["O", 0.3992, 0.1314, 0.5862], ["Ti", 0.4232, 0.0738, 0.197], ["Si", 0.2237, 0.7442, 0.6068], ["Si", 0.5062, 0.8064, 0.7252], ["Ti", 0.6339, 0.0088, 0.7578], ["O", 0.8721, 0.4733, 0.5407], ["O", 0.7475, 0.5801, 0.8628], ["O", 0.2377, 0.3333, 0.5432], ["O", 0.4088, 0.956, 0.4892], ["O", 0.8808, 0.7509, 0.7862], ["O", 0.1596, 0.2682, 0.8053], ["Ti", 0.1466, 0.6853, 0.0817], ["Si", 0.4556, 0.6016, 0.8563], ["O", 0.4396, 0.556, 0.3553], ["O", 0.6401, 0.7909, 0.7694], ["Si", 0.2877, 0.2117, 0.8222], ["O", 0.9128, 0.5866, 0.0145], ["Ti", 0.8019, 0.1237, 0.4531], ["Ti", 0.7811, 0.7902, 0.6844], ["O", 0.3873, 0.2824, 0.7441], ["O", 0.6453, 0.393, 0.3534], ["O", 0.0159, 0.7136, 0.1701], ["O", 0.1321, 0.7052, 0.9305]]}, "run_times": ["r²SCAN and HSE06 on the channel's crystal in our DFT code (8 atoms): 322 s on 16 vCPUs (Intel Xeon).", "melt and quench of the insulator on the channel with PET-MAD, 10 runs (250 atoms): 665 to 2,977 s each on 16 vCPUs (AMD EPYC, Intel Xeon).", "r²SCAN relaxation of the stack in our DFT code, 10 runs (250 atoms): 241 to 758 s each on 16 vCPUs (AMD EPYC, Intel Xeon).", "melt, quench and vibrations of the glass with PET-MAD, on its energy's gradient, 6 runs (108 atoms): 2,874 to 3,163 s each on 4 vCPUs (Intel Xeon).", "r²SCAN relaxation of the glass in our DFT code, 6 runs (108 atoms): 190 to 304 s each on 16 vCPUs (AMD EPYC).", "levels of the glass in our DFT code, once with HSE06 and twice with dielectric-dependent PBE0, 6 runs (108 atoms): 334 to 1,108 s each on 16 vCPUs (AMD EPYC, Intel Xeon)."]}